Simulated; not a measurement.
{"material": "amorphous La₀.₈B₀.₂O₁.₅ on 4H-SiC", "family": "amorphous insulators on GaN and silicon carbide", "design": {"channel": "4H-SiC", "host": "La", "guest": "B", "share": 0.2, "nitrogen": 0}, "what": "one periodic stack of amorphous La₀.₈B₀.₂O₁.₅ and 4H-SiC(0001), with two interfaces", "formula": "La29B7C120H24O66Si120", "method": "Quenched from the melt with the learned potential PET-MAD, and partly relaxed in r²SCAN with the channel's inner planes held. The barriers use this stack's line-up, HSE06 edges for the channel, and dielectric-dependent PBE0 edges for the vibrating glass. The channel is two mirrored halves, whose backs are capped with hydrogen and face each other across a gap.", "check_against_measurements": {"summary": "Barriers for holes were compared with 18 photoemission values from three groups, mostly of simple oxides on GaN. A change of insulator within one group's values was 0.63 eV off, against 1.03 eV for predicting no change, but among the metal oxides alone it was hardly better than predicting no change. Barriers for electrons failed the same check (1.6 eV off, no better than no change), and oxynitrides, the interface's own dipole and the other properties are unchecked.", "properties": {"barrier for holes": {"bar": "missed, with an error in a change of 0.63 eV, where 0.5 was allowed and predicting no change gives 1.03", "least_change_taken_as_resolved": "0.65 eV"}}, "failed": {"barrier for electrons": "an error in a change of 1.63 eV, against a bar of 0.50 and 1.60 for predicting no change"}}, "caveats": ["The hybrid's gaps of these glasses can miss those of real films by about 2 eV either way. Silica's is 9.9 eV against a measured 8.9 (Afanas'ev and Stesmans, 2000), and MgO's barriers on GaN are 2.3 eV for holes and 0.1 for electrons, against a measured 1.2 and 2.8 (Supardan and colleagues, 2019)."], "caution": "Some of these results are doubtful; see the notes after them.", "quench_ps": 13.8, "barriers_ev": {"electrons": 0.86, "holes": 1.639}, "r2scan_gap_at_one_k_point_ev": 1.72, "largest_force_left_ev_angstrom": 0.312, "structure_from_learned_potential": {"lattice_angstrom": [[9.228, 5.328, 0.0], [-9.228, 5.328, 0.0], [0.0, 0.0, 46.809]], "sites_fractional": [["Si", 0.9957, 0.5002, 0.583], ["Si", 0.1663, 0.8311, 0.5887], ["Si", 0.0001, 0.9996, 0.587], ["Si", 0.1696, 0.3403, 0.5837], ["Si", 0.3334, 0.6662, 0.5836], ["Si", 0.334, 0.1692, 0.5888], ["Si", 0.4955, 0.5017, 0.5841], ["Si", 0.6684, 0.8327, 0.5854], ["Si", 0.5013, 0.0013, 0.5888], ["Si", 0.6706, 0.3389, 0.5858], ["Si", 0.8331, 0.663, 0.5832], ["Si", 0.8371, 0.17, 0.5872], ["C", 0.1664, 0.6674, 0.5724], ["C", 0.3333, 0.0007, 0.5747], ["C", 0.1674, 0.1686, 0.5735], ["C", 0.3337, 0.5025, 0.5696], ["C", 0.501, 0.8356, 0.5729], ["C", 0.5004, 0.3347, 0.5736], ["C", 0.6663, 0.6656, 0.5718], ["C", 0.8346, 0.0015, 0.5729], ["C", 0.6672, 0.1684, 0.5741], ["C", 0.8315, 0.4989, 0.5696], ["C", 0.0013, 0.8334, 0.5731], ["C", 0.0005, 0.3349, 0.5717], ["Si", 0.1667, 0.6674, 0.5317], ["Si", 0.3333, 0.0002, 0.5331], ["Si", 0.1669, 0.1665, 0.5323], ["Si", 0.3333, 0.5004, 0.5304], ["Si", 0.5003, 0.8345, 0.532], ["Si", 0.4998, 0.333, 0.5322], ["Si", 0.6664, 0.6665, 0.5313], ["Si", 0.8337, 0.0005, 0.5322], ["Si", 0.6664, 0.1666, 0.5326], ["Si", 0.8325, 0.4994, 0.5304], ["Si", 0.0009, 0.8339, 0.5321], ["Si", 0.9997, 0.3331, 0.5314], ["C", 0.1667, 0.5, 0.5183], ["C", 0.3333, 0.8333, 0.5183], ["C", 0.1667, 1.0, 0.5183], ["C", 0.3333, 0.3333, 0.5183], ["C", 0.5, 0.6667, 0.5183], ["C", 0.5, 0.1667, 0.5183], ["C", 0.6667, 0.5, 0.5183], ["C", 0.8333, 0.8333, 0.5183], ["C", 0.6667, 1.0, 0.5183], ["C", 0.8333, 0.3333, 0.5183], ["C", 0.0, 0.6667, 0.5183], ["C", 0.0, 0.1667, 0.5183], ["Si", 0.1667, 0.5, 0.4779], ["Si", 0.3333, 0.8333, 0.4779], ["Si", 0.1667, 1.0, 0.4779], ["Si", 0.3333, 0.3333, 0.4779], ["Si", 0.5, 0.6667, 0.4779], ["Si", 0.5, 0.1667, 0.4779], ["Si", 0.6667, 0.5, 0.4779], ["Si", 0.8333, 0.8333, 0.4779], ["Si", 0.6667, 1.0, 0.4779], ["Si", 0.8333, 0.3333, 0.4779], ["Si", 0.0, 0.6667, 0.4779], ["Si", 0.0, 0.1667, 0.4779], ["C", 0.1667, 0.6667, 0.4644], ["C", 0.3333, 0.0, 0.4644], ["C", 0.1667, 0.1667, 0.4644], ["C", 0.3333, 0.5, 0.4644], ["C", 0.5, 0.8333, 0.4644], ["C", 0.5, 0.3333, 0.4644], ["C", 0.6667, 0.6667, 0.4644], ["C", 0.8333, 0.0, 0.4644], ["C", 0.6667, 0.1667, 0.4644], ["C", 0.8333, 0.5, 0.4644], ["C", 0.0, 0.8333, 0.4644], ["C", 0.0, 0.3333, 0.4644], ["Si", 0.1667, 0.6667, 0.4241], ["Si", 0.3333, 0.0, 0.4241], ["Si", 0.1667, 0.1667, 0.4241], ["Si", 0.3333, 0.5, 0.4241], ["Si", 0.5, 0.8333, 0.4241], ["Si", 0.5, 0.3333, 0.4241], ["Si", 0.6667, 0.6667, 0.4241], ["Si", 0.8333, 0.0, 0.4241], ["Si", 0.6667, 0.1667, 0.4241], ["Si", 0.8333, 0.5, 0.4241], ["Si", 0.0, 0.8333, 0.4241], ["Si", 0.0, 0.3333, 0.4241], ["C", 1.0, 0.5, 0.4107], ["C", 0.1667, 0.8333, 0.4107], ["C", 0.0, 0.0, 0.4107], ["C", 0.1667, 0.3333, 0.4107], ["C", 0.3333, 0.6667, 0.4107], ["C", 0.3333, 0.1667, 0.4107], ["C", 0.5, 0.5, 0.4107], ["C", 0.6667, 0.8333, 0.4107], ["C", 0.5, 1.0, 0.4107], ["C", 0.6667, 0.3333, 0.4107], ["C", 0.8333, 0.6667, 0.4107], ["C", 0.8333, 0.1667, 0.4107], ["Si", 1.0, 0.5, 0.3703], ["Si", 0.1667, 0.8333, 0.3703], ["Si", 0.0, 0.0, 0.3703], ["Si", 0.1667, 0.3333, 0.3703], ["Si", 0.3333, 0.6667, 0.3703], ["Si", 0.3333, 0.1667, 0.3703], ["Si", 0.5, 0.5, 0.3703], ["Si", 0.6667, 0.8333, 0.3703], ["Si", 0.5, 1.0, 0.3703], ["Si", 0.6667, 0.3333, 0.3703], ["Si", 0.8333, 0.6667, 0.3703], ["Si", 0.8333, 0.1667, 0.3703], ["C", 0.1667, 0.6667, 0.3568], ["C", 0.3333, 0.0, 0.3568], ["C", 0.1667, 0.1667, 0.3568], ["C", 0.3333, 0.5, 0.3568], ["C", 0.5, 0.8333, 0.3568], ["C", 0.5, 0.3333, 0.3568], ["C", 0.6667, 0.6667, 0.3568], ["C", 0.8333, 0.0, 0.3568], ["C", 0.6667, 0.1667, 0.3568], ["C", 0.8333, 0.5, 0.3568], ["C", 0.0, 0.8333, 0.3568], ["C", 0.0, 0.3333, 0.3568], ["H", 0.1667, 0.6667, 0.334], ["H", 0.3333, 0.0, 0.334], ["H", 0.1667, 0.1667, 0.334], ["H", 0.3333, 0.5, 0.334], ["H", 0.5, 0.8333, 0.334], ["H", 0.5, 0.3333, 0.334], ["H", 0.6667, 0.6667, 0.334], ["H", 0.8333, 0.0, 0.334], ["H", 0.6667, 0.1667, 0.334], ["H", 0.8333, 0.5, 0.334], ["H", 0.0, 0.8333, 0.334], ["H", 0.0, 0.3333, 0.334], ["Si", 0.995, 0.4975, 0.9993], ["Si", 0.1721, 0.8304, 0.9996], ["Si", 0.0045, 0.0028, 0.9985], ["Si", 0.1658, 0.3337, 0.9976], ["Si", 0.3413, 0.6692, 0.0001], ["Si", 0.3348, 0.1695, 0.0003], ["Si", 0.4999, 0.4988, 0.9985], ["Si", 0.6726, 0.8399, 0.9987], ["Si", 0.502, 0.9997, 0.011], ["Si", 0.6634, 0.333, 0.9989], ["Si", 0.8332, 0.668, 0.9961], ["Si", 0.8321, 0.1679, 0.0005], ["C", 0.1686, 0.6637, 0.0128], ["C", 0.3333, 0.0004, 0.0144], ["C", 0.168, 0.1688, 0.0128], ["C", 0.3337, 0.4989, 0.0126], ["C", 0.505, 0.8337, 0.0148], ["C", 0.5005, 0.3344, 0.0134], ["C", 0.6676, 0.6689, 0.0115], ["C", 0.8373, 0.0027, 0.013], ["C", 0.6677, 0.17, 0.0148], ["C", 0.8301, 0.5007, 0.0121], ["C", 0.0029, 0.8329, 0.0114], ["C", 0.9999, 0.3336, 0.0129], ["Si", 0.1662, 0.6653, 0.0534], ["Si", 0.3321, 0.0001, 0.055], ["Si", 0.1666, 0.1675, 0.0533], ["Si", 0.3329, 0.499, 0.0532], ["Si", 0.501, 0.8323, 0.0551], ["Si", 0.5003, 0.3344, 0.0536], ["Si", 0.6673, 0.667, 0.0527], ["Si", 0.8346, 0.0003, 0.0535], ["Si", 0.6678, 0.1685, 0.0551], ["Si", 0.8324, 0.5007, 0.053], ["Si", 0.9998, 0.8326, 0.0527], ["Si", 0.0007, 0.3335, 0.0534], ["C", 0.1667, 0.5, 0.0671], ["C", 0.3333, 0.8333, 0.0671], ["C", 0.1667, 1.0, 0.0671], ["C", 0.3333, 0.3333, 0.0671], ["C", 0.5, 0.6667, 0.0671], ["C", 0.5, 0.1667, 0.0671], ["C", 0.6667, 0.5, 0.0671], ["C", 0.8333, 0.8333, 0.0671], ["C", 0.6667, 1.0, 0.0671], ["C", 0.8333, 0.3333, 0.0671], ["C", 0.0, 0.6667, 0.0671], ["C", 0.0, 0.1667, 0.0671], ["Si", 0.1667, 0.5, 0.1076], ["Si", 0.3333, 0.8333, 0.1076], ["Si", 0.1667, 1.0, 0.1076], ["Si", 0.3333, 0.3333, 0.1076], ["Si", 0.5, 0.6667, 0.1076], ["Si", 0.5, 0.1667, 0.1076], ["Si", 0.6667, 0.5, 0.1076], ["Si", 0.8333, 0.8333, 0.1076], ["Si", 0.6667, 1.0, 0.1076], ["Si", 0.8333, 0.3333, 0.1076], ["Si", 0.0, 0.6667, 0.1076], ["Si", 0.0, 0.1667, 0.1076], ["C", 0.1667, 0.6667, 0.1211], ["C", 0.3333, 0.0, 0.1211], ["C", 0.1667, 0.1667, 0.1211], ["C", 0.3333, 0.5, 0.1211], ["C", 0.5, 0.8333, 0.1211], ["C", 0.5, 0.3333, 0.1211], ["C", 0.6667, 0.6667, 0.1211], ["C", 0.8333, 0.0, 0.1211], ["C", 0.6667, 0.1667, 0.1211], ["C", 0.8333, 0.5, 0.1211], ["C", 0.0, 0.8333, 0.1211], ["C", 0.0, 0.3333, 0.1211], ["Si", 0.1667, 0.6667, 0.1614], ["Si", 0.3333, 0.0, 0.1614], ["Si", 0.1667, 0.1667, 0.1614], ["Si", 0.3333, 0.5, 0.1614], ["Si", 0.5, 0.8333, 0.1614], ["Si", 0.5, 0.3333, 0.1614], ["Si", 0.6667, 0.6667, 0.1614], ["Si", 0.8333, 0.0, 0.1614], ["Si", 0.6667, 0.1667, 0.1614], ["Si", 0.8333, 0.5, 0.1614], ["Si", 0.0, 0.8333, 0.1614], ["Si", 0.0, 0.3333, 0.1614], ["C", 1.0, 0.5, 0.1747], ["C", 0.1667, 0.8333, 0.1747], ["C", 0.0, 0.0, 0.1747], ["C", 0.1667, 0.3333, 0.1747], ["C", 0.3333, 0.6667, 0.1747], ["C", 0.3333, 0.1667, 0.1747], ["C", 0.5, 0.5, 0.1747], ["C", 0.6667, 0.8333, 0.1747], ["C", 0.5, 1.0, 0.1747], ["C", 0.6667, 0.3333, 0.1747], ["C", 0.8333, 0.6667, 0.1747], ["C", 0.8333, 0.1667, 0.1747], ["Si", 1.0, 0.5, 0.2152], ["Si", 0.1667, 0.8333, 0.2152], ["Si", 0.0, 0.0, 0.2152], ["Si", 0.1667, 0.3333, 0.2152], ["Si", 0.3333, 0.6667, 0.2152], ["Si", 0.3333, 0.1667, 0.2152], ["Si", 0.5, 0.5, 0.2152], ["Si", 0.6667, 0.8333, 0.2152], ["Si", 0.5, 1.0, 0.2152], ["Si", 0.6667, 0.3333, 0.2152], ["Si", 0.8333, 0.6667, 0.2152], ["Si", 0.8333, 0.1667, 0.2152], ["C", 0.1667, 0.6667, 0.2286], ["C", 0.3333, 0.0, 0.2286], ["C", 0.1667, 0.1667, 0.2286], ["C", 0.3333, 0.5, 0.2286], ["C", 0.5, 0.8333, 0.2286], ["C", 0.5, 0.3333, 0.2286], ["C", 0.6667, 0.6667, 0.2286], ["C", 0.8333, 0.0, 0.2286], ["C", 0.6667, 0.1667, 0.2286], ["C", 0.8333, 0.5, 0.2286], ["C", 0.0, 0.8333, 0.2286], ["C", 0.0, 0.3333, 0.2286], ["H", 0.1667, 0.6667, 0.2515], ["H", 0.3333, 0.0, 0.2515], ["H", 0.1667, 0.1667, 0.2515], ["H", 0.3333, 0.5, 0.2515], ["H", 0.5, 0.8333, 0.2515], ["H", 0.5, 0.3333, 0.2515], ["H", 0.6667, 0.6667, 0.2515], ["H", 0.8333, 0.0, 0.2515], ["H", 0.6667, 0.1667, 0.2515], ["H", 0.8333, 0.5, 0.2515], ["H", 0.0, 0.8333, 0.2515], ["H", 0.0, 0.3333, 0.2515], ["O", 0.7661, 0.0091, 0.6715], ["La", 0.4314, 0.0349, 0.8017], ["La", 0.1848, 0.5671, 0.9358], ["O", 0.6475, 0.3068, 0.9644], ["O", 0.151, 0.5565, 0.8287], ["O", 0.6695, 0.8174, 0.6199], ["La", 0.1273, 0.0596, 0.8432], ["O", 0.8967, 0.6591, 0.8224], ["O", 0.1524, 0.1967, 0.8862], ["La", 0.6068, 0.6766, 0.9312], ["O", 0.1621, 0.333, 0.9626], ["O", 0.1637, 0.8159, 0.6235], ["O", 0.83, 0.6348, 0.6183], ["O", 0.0627, 0.6617, 0.9073], ["La", 0.6718, 0.4945, 0.8462], ["O", 0.0108, 0.0101, 0.9635], ["O", 0.6581, 0.603, 0.683], ["La", 0.1287, 0.5878, 0.6581], ["La", 0.3155, 0.7899, 0.7317], ["O", 0.1453, 0.4789, 0.78], ["La", 0.8988, 0.1719, 0.797], ["O", 0.3606, 0.2021, 0.8224], ["La", 0.1308, 0.3881, 0.8707], ["O", 0.3173, 0.0348, 0.9148], ["O", 0.7602, 0.3345, 0.7131], ["O", 0.5399, 0.3497, 0.8949], ["O", 0.2217, 0.1797, 0.6826], ["O", 0.0052, 0.8512, 0.6885], ["B", 0.16, 0.4661, 0.8085], ["La", 0.8331, 0.7978, 0.6547], ["O", 0.6568, 0.9714, 0.7916], ["O", 0.9402, 0.9885, 0.812], ["O", 0.5092, 0.1914, 0.6771], ["O", 0.9384, 0.7995, 0.7538], ["O", 0.3251, 0.5086, 0.6596], ["O", 0.2036, 0.8376, 0.9653], ["O", 0.2943, 0.9798, 0.717], ["O", 0.8611, 0.4376, 0.8673], ["O", 0.1922, 0.3769, 0.6187], ["O", 0.6672, 0.2456, 0.842], ["La", 0.9706, 0.3488, 0.7301], ["B", 0.8474, 0.8054, 0.8877], ["O", 0.3419, 0.1595, 0.966], ["La", 0.4735, 0.1247, 0.8762], ["O", 0.4612, 0.5045, 0.6189], ["La", 0.4811, 0.0498, 0.9489], ["La", 0.7436, 0.2375, 0.6628], ["O", 0.0, 0.9948, 0.622], ["O", 0.3201, 0.214, 0.751], ["La", 0.7589, 0.7746, 0.7861], ["La", 0.3848, 0.3679, 0.7881], ["O", 0.9822, 0.4931, 0.9647], ["La", 0.2702, 0.9931, 0.663], ["B", 0.5912, 0.9233, 0.765], ["O", 0.6734, 0.856, 0.9641], ["La", 0.5356, 0.8417, 0.6558], ["O", 0.8319, 0.673, 0.9608], ["La", 0.0655, 0.8621, 0.9305], ["B", 0.7209, 0.386, 0.7732], ["O", 0.1731, 0.3469, 0.8187], ["La", 0.0438, 0.1872, 0.6552], ["La", 0.4684, 0.3826, 0.6622], ["B", 0.3294, 0.5088, 0.6297], ["O", 0.331, 0.6427, 0.6191], ["O", 0.3209, 0.7918, 0.6796], ["O", 0.9827, 0.8539, 0.876], ["O", 0.9728, 0.1518, 0.7508], ["O", 0.8381, 0.3645, 0.7768], ["O", 0.5686, 0.797, 0.7536], ["O", 0.2514, 0.8451, 0.7783], ["La", 0.3368, 0.2996, 0.9255], ["O", 0.9665, 0.5022, 0.6177], ["O", 0.0624, 0.6057, 0.7291], ["La", 0.0186, 0.6431, 0.7809], ["O", 0.6403, 0.1423, 0.9123], ["O", 0.4966, 0.4889, 0.9635], ["O", 0.5329, 0.0033, 0.7526], ["O", 0.73, 0.6719, 0.883], ["La", 0.8037, 0.4016, 0.9232], ["La", 0.9138, 0.1192, 0.9312], ["O", 0.8068, 0.1665, 0.9665], ["O", 0.8569, 0.1878, 0.6215], ["O", 0.5081, 0.9979, 0.6241], ["O", 0.8936, 0.2473, 0.8475], ["O", 0.8618, 0.521, 0.6602], ["O", 0.8383, 0.8835, 0.9105], ["O", 0.3384, 0.1804, 0.6237], ["O", 0.5811, 0.2823, 0.78], ["O", 0.5793, 0.5678, 0.8102], ["B", 0.8082, 0.3073, 0.8522], ["O", 0.0013, 0.3525, 0.6797], ["La", 0.0739, 0.6982, 0.8576], ["La", 0.1011, 0.0285, 0.73], ["La", 0.8438, 0.6082, 0.7132], ["O", 0.3741, 0.6905, 0.9662], ["O", 0.9886, 0.346, 0.9119], ["O", 0.7003, 0.3735, 0.6214], ["B", 0.8403, 0.5115, 0.6302], ["La", 0.5059, 0.1908, 0.7284], ["O", 0.3385, 0.5138, 0.9073], ["O", 0.2717, 0.9335, 0.8462], ["O", 0.7467, 0.5175, 0.7622]]}, "structure_after_r2scan": {"lattice_angstrom": [[9.228, 5.328, 0.0], [-9.228, 5.328, 0.0], [0.0, 0.0, 46.809]], "sites_fractional": [["Si", 0.9957, 0.4994, 0.5828], ["Si", 0.1671, 0.8305, 0.5887], ["Si", 0.9996, 0.9978, 0.587], ["Si", 0.1696, 0.3395, 0.5836], ["Si", 0.3333, 0.6652, 0.5833], ["Si", 0.3338, 0.1679, 0.5888], ["Si", 0.496, 0.5008, 0.5839], ["Si", 0.6685, 0.8313, 0.5854], ["Si", 0.5019, 0.0005, 0.5888], ["Si", 0.6705, 0.3379, 0.5857], ["Si", 0.8332, 0.6623, 0.5836], ["Si", 0.8379, 0.1689, 0.5871], ["C", 0.1665, 0.6667, 0.5722], ["C", 0.3338, 0.0002, 0.5747], ["C", 0.1671, 0.1677, 0.5736], ["C", 0.3339, 0.5015, 0.5695], ["C", 0.5012, 0.8346, 0.5729], ["C", 0.5003, 0.3337, 0.5735], ["C", 0.6667, 0.6646, 0.5717], ["C", 0.8344, 0.0003, 0.5728], ["C", 0.6679, 0.1678, 0.5741], ["C", 0.8315, 0.4986, 0.5696], ["C", 0.0013, 0.8323, 0.5731], ["C", 0.0007, 0.3345, 0.5716], ["Si", 0.1667, 0.6673, 0.5317], ["Si", 0.3333, 0.0, 0.5332], ["Si", 0.1667, 0.1663, 0.5325], ["Si", 0.3333, 0.5001, 0.5304], ["Si", 0.5003, 0.8343, 0.5321], ["Si", 0.4999, 0.3328, 0.5323], ["Si", 0.6666, 0.6662, 0.5315], ["Si", 0.8336, 0.0002, 0.5323], ["Si", 0.6665, 0.1665, 0.5327], ["Si", 0.8325, 0.4994, 0.5305], ["Si", 0.0008, 0.8335, 0.5323], ["Si", 0.9998, 0.333, 0.5314], ["C", 0.1667, 0.5, 0.5183], ["C", 0.3333, 0.8333, 0.5183], ["C", 0.1667, 1.0, 0.5183], ["C", 0.3333, 0.3333, 0.5183], ["C", 0.5, 0.6667, 0.5183], ["C", 0.5, 0.1667, 0.5183], ["C", 0.6667, 0.5, 0.5183], ["C", 0.8333, 0.8333, 0.5183], ["C", 0.6667, 1.0, 0.5183], ["C", 0.8333, 0.3333, 0.5183], ["C", 0.0, 0.6667, 0.5183], ["C", 0.0, 0.1667, 0.5183], ["Si", 0.1667, 0.5, 0.4779], ["Si", 0.3333, 0.8333, 0.4779], ["Si", 0.1667, 1.0, 0.4779], ["Si", 0.3333, 0.3333, 0.4779], ["Si", 0.5, 0.6667, 0.4779], ["Si", 0.5, 0.1667, 0.4779], ["Si", 0.6667, 0.5, 0.4779], ["Si", 0.8333, 0.8333, 0.4779], ["Si", 0.6667, 1.0, 0.4779], ["Si", 0.8333, 0.3333, 0.4779], ["Si", 0.0, 0.6667, 0.4779], ["Si", 0.0, 0.1667, 0.4779], ["C", 0.1667, 0.6667, 0.4644], ["C", 0.3333, 0.0, 0.4644], ["C", 0.1667, 0.1667, 0.4644], ["C", 0.3333, 0.5, 0.4644], ["C", 0.5, 0.8333, 0.4644], ["C", 0.5, 0.3333, 0.4644], ["C", 0.6667, 0.6667, 0.4644], ["C", 0.8333, 0.0, 0.4644], ["C", 0.6667, 0.1667, 0.4644], ["C", 0.8333, 0.5, 0.4644], ["C", 0.0, 0.8333, 0.4644], ["C", 0.0, 0.3333, 0.4644], ["Si", 0.1667, 0.6667, 0.4241], ["Si", 0.3333, 0.0, 0.4241], ["Si", 0.1667, 0.1667, 0.4241], ["Si", 0.3333, 0.5, 0.4241], ["Si", 0.5, 0.8333, 0.4241], ["Si", 0.5, 0.3333, 0.4241], ["Si", 0.6667, 0.6667, 0.4241], ["Si", 0.8333, 0.0, 0.4241], ["Si", 0.6667, 0.1667, 0.4241], ["Si", 0.8333, 0.5, 0.4241], ["Si", 0.0, 0.8333, 0.4241], ["Si", 0.0, 0.3333, 0.4241], ["C", 1.0, 0.5, 0.4107], ["C", 0.1667, 0.8333, 0.4107], ["C", 0.0, 0.0, 0.4107], ["C", 0.1667, 0.3333, 0.4107], ["C", 0.3333, 0.6667, 0.4107], ["C", 0.3333, 0.1667, 0.4107], ["C", 0.5, 0.5, 0.4107], ["C", 0.6667, 0.8333, 0.4107], ["C", 0.5, 1.0, 0.4107], ["C", 0.6667, 0.3333, 0.4107], ["C", 0.8333, 0.6667, 0.4107], ["C", 0.8333, 0.1667, 0.4107], ["Si", 1.0, 0.5, 0.3703], ["Si", 0.1667, 0.8333, 0.3703], ["Si", 0.0, 0.0, 0.3703], ["Si", 0.1667, 0.3333, 0.3703], ["Si", 0.3333, 0.6667, 0.3703], ["Si", 0.3333, 0.1667, 0.3703], ["Si", 0.5, 0.5, 0.3703], ["Si", 0.6667, 0.8333, 0.3703], ["Si", 0.5, 1.0, 0.3703], ["Si", 0.6667, 0.3333, 0.3703], ["Si", 0.8333, 0.6667, 0.3703], ["Si", 0.8333, 0.1667, 0.3703], ["C", 0.1667, 0.6667, 0.3568], ["C", 0.3333, 0.0, 0.3568], ["C", 0.1667, 0.1667, 0.3568], ["C", 0.3333, 0.5, 0.3568], ["C", 0.5, 0.8333, 0.3568], ["C", 0.5, 0.3333, 0.3568], ["C", 0.6667, 0.6667, 0.3568], ["C", 0.8333, 0.0, 0.3568], ["C", 0.6667, 0.1667, 0.3568], ["C", 0.8333, 0.5, 0.3568], ["C", 0.0, 0.8333, 0.3568], ["C", 0.0, 0.3333, 0.3568], ["H", 0.1667, 0.6667, 0.334], ["H", 0.3333, 0.0, 0.334], ["H", 0.1667, 0.1667, 0.334], ["H", 0.3333, 0.5, 0.334], ["H", 0.5, 0.8333, 0.334], ["H", 0.5, 0.3333, 0.334], ["H", 0.6667, 0.6667, 0.334], ["H", 0.8333, 0.0, 0.334], ["H", 0.6667, 0.1667, 0.334], ["H", 0.8333, 0.5, 0.334], ["H", 0.0, 0.8333, 0.334], ["H", 0.0, 0.3333, 0.334], ["Si", 0.9913, 0.4957, 0.9998], ["Si", 0.1696, 0.8293, 0.9993], ["Si", 0.0008, 0.0031, 0.9976], ["Si", 0.1646, 0.3347, 0.9979], ["Si", 0.3391, 0.6685, 0.9998], ["Si", 0.332, 0.1706, 0.0006], ["Si", 0.4984, 0.4976, 0.9984], ["Si", 0.6711, 0.8386, 0.9984], ["Si", 0.5011, 0.9993, 0.0118], ["Si", 0.6613, 0.3315, 0.9989], ["Si", 0.832, 0.6657, 0.996], ["Si", 0.8306, 0.1663, 0.0005], ["C", 0.1667, 0.663, 0.0127], ["C", 0.3323, 0.0002, 0.014], ["C", 0.1649, 0.168, 0.0126], ["C", 0.3335, 0.4997, 0.0126], ["C", 0.5029, 0.8332, 0.0144], ["C", 0.499, 0.334, 0.0136], ["C", 0.6666, 0.6679, 0.0113], ["C", 0.835, 0.0011, 0.013], ["C", 0.666, 0.1689, 0.0148], ["C", 0.8277, 0.4994, 0.0127], ["C", 0.0014, 0.8335, 0.0109], ["C", 0.9982, 0.3329, 0.0131], ["Si", 0.1657, 0.6648, 0.0532], ["Si", 0.3317, 0.0, 0.055], ["Si", 0.166, 0.1675, 0.0531], ["Si", 0.3327, 0.4991, 0.0531], ["Si", 0.5008, 0.8318, 0.0551], ["Si", 0.5, 0.3346, 0.0535], ["Si", 0.6673, 0.6668, 0.0525], ["Si", 0.8346, 0.9999, 0.0533], ["Si", 0.6679, 0.1686, 0.0552], ["Si", 0.8316, 0.5003, 0.053], ["Si", 0.9993, 0.8326, 0.0524], ["Si", 0.0005, 0.3332, 0.0533], ["C", 0.1667, 0.5, 0.0671], ["C", 0.3333, 0.8333, 0.0671], ["C", 0.1667, 1.0, 0.0671], ["C", 0.3333, 0.3333, 0.0671], ["C", 0.5, 0.6667, 0.0671], ["C", 0.5, 0.1667, 0.0671], ["C", 0.6667, 0.5, 0.0671], ["C", 0.8333, 0.8333, 0.0671], ["C", 0.6667, 1.0, 0.0671], ["C", 0.8333, 0.3333, 0.0671], ["C", 0.0, 0.6667, 0.0671], ["C", 0.0, 0.1667, 0.0671], ["Si", 0.1667, 0.5, 0.1076], ["Si", 0.3333, 0.8333, 0.1076], ["Si", 0.1667, 1.0, 0.1076], ["Si", 0.3333, 0.3333, 0.1076], ["Si", 0.5, 0.6667, 0.1076], ["Si", 0.5, 0.1667, 0.1076], ["Si", 0.6667, 0.5, 0.1076], ["Si", 0.8333, 0.8333, 0.1076], ["Si", 0.6667, 1.0, 0.1076], ["Si", 0.8333, 0.3333, 0.1076], ["Si", 0.0, 0.6667, 0.1076], ["Si", 0.0, 0.1667, 0.1076], ["C", 0.1667, 0.6667, 0.1211], ["C", 0.3333, 0.0, 0.1211], ["C", 0.1667, 0.1667, 0.1211], ["C", 0.3333, 0.5, 0.1211], ["C", 0.5, 0.8333, 0.1211], ["C", 0.5, 0.3333, 0.1211], ["C", 0.6667, 0.6667, 0.1211], ["C", 0.8333, 0.0, 0.1211], ["C", 0.6667, 0.1667, 0.1211], ["C", 0.8333, 0.5, 0.1211], ["C", 0.0, 0.8333, 0.1211], ["C", 0.0, 0.3333, 0.1211], ["Si", 0.1667, 0.6667, 0.1614], ["Si", 0.3333, 0.0, 0.1614], ["Si", 0.1667, 0.1667, 0.1614], ["Si", 0.3333, 0.5, 0.1614], ["Si", 0.5, 0.8333, 0.1614], ["Si", 0.5, 0.3333, 0.1614], ["Si", 0.6667, 0.6667, 0.1614], ["Si", 0.8333, 0.0, 0.1614], ["Si", 0.6667, 0.1667, 0.1614], ["Si", 0.8333, 0.5, 0.1614], ["Si", 0.0, 0.8333, 0.1614], ["Si", 0.0, 0.3333, 0.1614], ["C", 1.0, 0.5, 0.1747], ["C", 0.1667, 0.8333, 0.1747], ["C", 0.0, 0.0, 0.1747], ["C", 0.1667, 0.3333, 0.1747], ["C", 0.3333, 0.6667, 0.1747], ["C", 0.3333, 0.1667, 0.1747], ["C", 0.5, 0.5, 0.1747], ["C", 0.6667, 0.8333, 0.1747], ["C", 0.5, 1.0, 0.1747], ["C", 0.6667, 0.3333, 0.1747], ["C", 0.8333, 0.6667, 0.1747], ["C", 0.8333, 0.1667, 0.1747], ["Si", 1.0, 0.5, 0.2152], ["Si", 0.1667, 0.8333, 0.2152], ["Si", 0.0, 0.0, 0.2152], ["Si", 0.1667, 0.3333, 0.2152], ["Si", 0.3333, 0.6667, 0.2152], ["Si", 0.3333, 0.1667, 0.2152], ["Si", 0.5, 0.5, 0.2152], ["Si", 0.6667, 0.8333, 0.2152], ["Si", 0.5, 1.0, 0.2152], ["Si", 0.6667, 0.3333, 0.2152], ["Si", 0.8333, 0.6667, 0.2152], ["Si", 0.8333, 0.1667, 0.2152], ["C", 0.1667, 0.6667, 0.2286], ["C", 0.3333, 0.0, 0.2286], ["C", 0.1667, 0.1667, 0.2286], ["C", 0.3333, 0.5, 0.2286], ["C", 0.5, 0.8333, 0.2286], ["C", 0.5, 0.3333, 0.2286], ["C", 0.6667, 0.6667, 0.2286], ["C", 0.8333, 0.0, 0.2286], ["C", 0.6667, 0.1667, 0.2286], ["C", 0.8333, 0.5, 0.2286], ["C", 0.0, 0.8333, 0.2286], ["C", 0.0, 0.3333, 0.2286], ["H", 0.1667, 0.6667, 0.2515], ["H", 0.3333, 0.0, 0.2515], ["H", 0.1667, 0.1667, 0.2515], ["H", 0.3333, 0.5, 0.2515], ["H", 0.5, 0.8333, 0.2515], ["H", 0.5, 0.3333, 0.2515], ["H", 0.6667, 0.6667, 0.2515], ["H", 0.8333, 0.0, 0.2515], ["H", 0.6667, 0.1667, 0.2515], ["H", 0.8333, 0.5, 0.2515], ["H", 0.0, 0.8333, 0.2515], ["H", 0.0, 0.3333, 0.2515], ["O", 0.7643, 0.9967, 0.6711], ["La", 0.3866, 0.0421, 0.7982], ["La", 0.1693, 0.5552, 0.937], ["O", 0.6432, 0.3045, 0.9645], ["O", 0.1185, 0.5424, 0.8294], ["O", 0.6691, 0.8137, 0.6198], ["La", 0.1162, 0.0643, 0.848], ["O", 0.8665, 0.6369, 0.8214], ["O", 0.1058, 0.1854, 0.8921], ["La", 0.5689, 0.6676, 0.9309], ["O", 0.1648, 0.3412, 0.963], ["O", 0.1666, 0.8156, 0.6235], ["O", 0.8301, 0.6339, 0.6189], ["O", 0.0364, 0.6439, 0.908], ["La", 0.624, 0.4479, 0.8467], ["O", 0.9999, 0.0093, 0.9624], ["O", 0.6603, 0.5948, 0.6836], ["La", 0.1284, 0.5831, 0.6574], ["La", 0.3122, 0.7804, 0.7317], ["O", 0.1654, 0.4767, 0.7829], ["La", 0.8878, 0.1454, 0.7966], ["O", 0.3614, 0.2258, 0.8282], ["La", 0.0815, 0.3752, 0.8726], ["O", 0.2947, 0.0246, 0.915], ["O", 0.7597, 0.3122, 0.713], ["O", 0.5112, 0.3158, 0.8946], ["O", 0.2312, 0.1849, 0.6831], ["O", 0.0047, 0.8449, 0.6893], ["B", 0.1473, 0.4564, 0.8115], ["La", 0.8308, 0.7976, 0.6557], ["O", 0.6792, 0.9303, 0.7849], ["O", 0.9451, 0.9775, 0.8146], ["O", 0.5131, 0.1889, 0.6773], ["O", 0.9297, 0.7839, 0.7538], ["O", 0.33, 0.511, 0.6595], ["O", 0.1988, 0.8354, 0.9649], ["O", 0.3017, 0.9826, 0.717], ["O", 0.8427, 0.4135, 0.8665], ["O", 0.1932, 0.3769, 0.6188], ["O", 0.6406, 0.2223, 0.8425], ["La", 0.9731, 0.3358, 0.7289], ["B", 0.82, 0.7782, 0.8889], ["O", 0.3343, 0.1598, 0.9661], ["La", 0.4512, 0.0884, 0.8765], ["O", 0.4621, 0.5028, 0.6188], ["La", 0.466, 0.0462, 0.9493], ["La", 0.7444, 0.2315, 0.6617], ["O", 0.999, 0.9908, 0.6221], ["O", 0.3056, 0.1551, 0.7653], ["La", 0.7617, 0.7458, 0.7898], ["La", 0.3484, 0.3615, 0.79], ["O", 0.9736, 0.4922, 0.9655], ["La", 0.2715, 0.9905, 0.6634], ["B", 0.5774, 0.892, 0.7633], ["O", 0.6683, 0.8516, 0.9638], ["La", 0.5299, 0.8325, 0.6552], ["O", 0.8337, 0.6657, 0.9608], ["La", 0.0468, 0.852, 0.9316], ["B", 0.7274, 0.3695, 0.7736], ["O", 0.1502, 0.3351, 0.8235], ["La", 0.052, 0.1845, 0.6549], ["La", 0.4695, 0.3784, 0.6622], ["B", 0.3318, 0.508, 0.6296], ["O", 0.3314, 0.6413, 0.6189], ["O", 0.3159, 0.7866, 0.679], ["O", 0.961, 0.8462, 0.8787], ["O", 0.0029, 0.1599, 0.7528], ["O", 0.8431, 0.3441, 0.7769], ["O", 0.5156, 0.7605, 0.7505], ["O", 0.229, 0.8308, 0.776], ["La", 0.3103, 0.2831, 0.9254], ["O", 0.9656, 0.5004, 0.6175], ["O", 0.0617, 0.5885, 0.7295], ["La", 0.0169, 0.62, 0.7815], ["O", 0.6068, 0.0828, 0.9125], ["O", 0.4941, 0.4867, 0.9634], ["O", 0.5312, 0.9913, 0.7555], ["O", 0.7278, 0.6315, 0.8869], ["La", 0.7954, 0.4245, 0.9242], ["La", 0.8694, 0.0951, 0.9284], ["O", 0.8019, 0.1619, 0.9669], ["O", 0.8599, 0.1846, 0.6213], ["O", 0.5097, 0.9958, 0.624], ["O", 0.8615, 0.2141, 0.8479], ["O", 0.862, 0.5145, 0.6603], ["O", 0.7832, 0.8583, 0.9065], ["O", 0.3374, 0.178, 0.6237], ["O", 0.5883, 0.2726, 0.7804], ["O", 0.5533, 0.5427, 0.8105], ["B", 0.7814, 0.2804, 0.8521], ["O", 0.0033, 0.3458, 0.6786], ["La", 0.0331, 0.685, 0.8573], ["La", 0.1003, 0.0072, 0.7337], ["La", 0.8454, 0.6006, 0.7132], ["O", 0.3693, 0.6892, 0.9654], ["O", 0.953, 0.3375, 0.9145], ["O", 0.6997, 0.372, 0.6213], ["B", 0.8396, 0.5091, 0.6304], ["La", 0.5165, 0.1807, 0.729], ["O", 0.3242, 0.5089, 0.9081], ["O", 0.2378, 0.9244, 0.846], ["O", 0.7591, 0.5016, 0.7618]]}, "definitions": "The barrier for holes is the channel's valence edge less the insulator's, and that for electrons is the insulator's conduction edge less the channel's. By our own rule, the glass's valence edge passes over one filled level for every 20 anions, which in oxides usually puts it 0.2 to 0.7 eV under the highest, and with nitrogen can put it further. Its conduction edge passes over up to as many empty levels that are spread over fewer than ten atoms.", "notes_on_the_results": {"known_limit": "Against 12 measured cases on GaN and SiC, ten of this method's conduction edges were within about 0.8 eV, as often high as low. MgO's was about 3 eV too low, and that of an oxide of Al and Ti 1.5 eV too high. So a change in the barrier for electrons between insulators was no better than predicting none. "}, "run_times": ["r²SCAN and HSE06 on the channel's crystal (8 atoms): 8 s on 16 vCPUs (Intel Xeon).", "melt, quench and vibrations of the glass with PET-MAD, 6 runs (100 atoms): 1,336 to 2,156 s each on 4 vCPUs (AMD EPYC).", "r²SCAN relaxation of the glass in the DFT code, 6 runs (100 atoms): 276 to 1,097 s each on 16 vCPUs (AMD EPYC, Intel Xeon).", "levels of the glass in the DFT code, once with HSE06 and twice with dielectric-dependent PBE0, 6 runs (100 atoms): 235 to 538 s each on 16 vCPUs (AMD EPYC, Intel Xeon).", "melt and quench of the insulator on the channel with PET-MAD, 10 runs (270 atoms): 1,146 to 1,769 s each on 16 vCPUs (AMD EPYC).", "r²SCAN relaxation of the stack in the DFT code, 10 runs (366 atoms): 271 to 1,052 s each on 16 vCPUs (AMD EPYC, Intel Xeon)."]}